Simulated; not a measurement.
{"formula": "CuInO2", "space_group": "P6_3/mmc", "property": "electronic permittivity and Born charges", "method": {"name": "HSE06 perturbation theory, with the ions held, on the structure from r²SCAN", "program": "dft", "known_error": "In our tests of HSE06 on 19 crystals without moments, the electronic permittivity was typically 2% from the measured one, and at worst 35% too low."}, "notes": ["The indices and the reflectance, at normal incidence, hold well below the gap and above the vibrations, and the polarisability is by Clausius and Mossotti's relation. A single permittivity is a mean over directions, and the single index and the reflectance follow from the mean electronic permittivity. The principal indices are listed lowest first, and the birefringence is their spread.", "Tensors have x along a and y in the plane of a and b, and a Born tensor is that of the atom at its site's listed position, with a row for each direction of the field.", "The structure's stability wasn't tested in HSE06.", "The remaining notes are on the crystal's structure and ground state.", "r²SCAN binds monovalent Cu in oxides too weakly against divalent Cu and the metal, by about 0.1 eV for each Cu atom in our test against measurement. So it makes Cu₂O unstable against CuO and Cu, though the real one is stable.", "r²SCAN puts Cu's and Ag's filled d levels too high, so such a compound's gap is typically 0.8 to 1.5 eV too narrow, and can close."], "caution": "Some of these results are doubtful; see the notes after them.", "structure": {"cell": {"a": 3.307, "c": 11.545}, "sites": [["Cu", "2c", "1/3", "2/3", 0.25], ["In", "2a", 0, 0, 0], ["O", "4f", "1/3", "2/3", 0.0916]], "relaxed_in": "r²SCAN", "starting_structure": "a calculated one from the Open Quantum Materials Database"}, "values": {"electronic_permittivity": 4.35, "refractive_index": 2.09, "principal_refractive_indices": [1.968, 2.142, 2.142], "birefringence": 0.173, "reflectance_below_the_gap": 0.124, "electronic_polarisability_Å3_per_formula_unit": 6.89, "electronic_permittivity_tensor": [[4.59, 0, 0], [0, 4.59, 0], [0, 0, 3.87]], "born_charges_e": [{"site": "Cu", "mean": 0.68, "tensor": [[0.27, 0, 0], [0, 0.27, 0], [0, 0, 1.49]]}, {"site": "In", "mean": 3.28, "tensor": [[3.56, 0, 0], [0, 3.56, 0], [0, 0, 2.72]]}, {"site": "O", "mean": -1.98, "tensor": [[-1.91, 0, 0], [0, -1.91, 0], [0, 0, -2.11]]}]}, "ground_state": {"method": "r²SCAN", "program": "dft", "energy_above_hull_meV_per_atom": 21, "magnetic_order": "none"}, "notes_on_the_results": {"notes": ["Where the gap without exact exchange is narrow or closed, as it is here, HSE06's electronic permittivity can be far off."]}, "run_times": {"this_property": ["HSE06 single point (8 atoms, 98 k-points): 8 s on 16 vCPUs (AMD EPYC).", "HSE06 DFPT permittivity and Born charges with their ground state (8 atoms, 98 k-points, 128-point k-mesh for the field's response in a reduced basis, 576-point k-mesh for the sum of the electric susceptibility, 16-point k-mesh for the exact exchange in that response): 11 min on 16 vCPUs (AMD EPYC).", "Together these used 2.9 vCPU-hours."]}}